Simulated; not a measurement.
{"formula": "ZrNb14W", "space_group": "Cmmm", "property": "optical response and colour of a metal", "method": {"name": "r²SCAN", "program": "dft", "known_error": "In our tests on 21 metals, its reflectance near 633 nm missed the measured one by 4 percentage points in the median, but by 19 to 28 in copper, TiN and AuAl₂, and in an earlier test by 38 in VN."}, "notes": ["The spectrum is that of independent particles, without local fields or spin–orbit coupling. The free electrons' damping isn't calculated, but taken as 0.1 eV. The transitions between bands are smeared by 0.1 eV, and their lifetimes, which would smooth peaks and dips, are left out.", "A reflectance is a flat surface's at normal incidence, and the colour is that of its mirror reflection in daylight. They and ε are means over polarisations. The film is free-standing and has that mean ε, and the sunlight is AM1.5G. The sphere is far smaller than the wavelength, and a value for a range is a mean over photon energy.", "The lowest plasmon is taken as the first energy at which ε₁ rises through zero with an ε₂ under 2, or under 5 if that zero is sharp. The strongest peak of energy loss can lie far higher. Over 8 eV ε₁ often grazes zero, so the plasmon can be many eV wide, and another zero could have counted. Its energy hasn't been tested against measurement."], "values": {"unscreened_plasma_energy_of_free_electrons_eV": 6.79, "least_unscreened_plasma_energy_over_polarisations_eV": 6.15, "polarisation_of_plasmon_and_onset": "along a", "lowest_plasmon_eV": 10.5, "interband_onset_eV": null, "reflectance_percent": {"450 nm": 57, "550 nm": 53, "633 nm": 55, "650 nm": 56}, "permittivity_at_633_nm": {"ε1": -2.9, "ε2": 18}, "interband_ε2": {"0.5 eV": 64, "0.75 eV": 18, "1 eV": 12, "1.25 eV": 13, "1.5 eV": 15, "2 eV": 17, "3 eV": 18, "5 eV": 20}, "plasmonic_quality_−ε1/ε2_at_633_nm": 0.17, "colour_CIELAB": {"L*": 78, "a*": 2, "b*": -2, "C*": 3}, "sunlight_absorbed_by_an_opaque_piece_percent": 30, "daylight_through_a_10_nm_film_percent": 23, "width_of_hyperbolic_range_eV": 0.0, "absorption_of_a_small_sphere_in_water_um2_per_um3": {"400 to 700 nm": 13, "700 to 1350 nm": 4.4}, "mean_interband_ε2_from_800_to_2500_nm": 18}, "structure": {"cell": {"a": 6.629, "b": 9.37, "c": 9.32}, "sites": [["Zr", "2a", 0, 0, 0], ["Nb", "2c", 0.5, 0, 0.5], ["Nb", "2d", 0, 0, 0.5], ["Nb", "4e", 0.25, 0.25, 0], ["Nb", "4f", 0.25, 0.25, 0.5], ["Nb", "8n", 0, 0.2483, 0.249], ["Nb", "8o", 0.2579, 0, 0.2514], ["W", "2b", 0.5, 0, 0]], "relaxed_in": "r²SCAN", "starting_structure": "a calculated one from the Alexandria database"}, "ground_state": {"method": "r²SCAN", "program": "dft", "energy_above_hull_meV_per_atom": 41, "magnetic_order": "none"}, "notes_on_the_results": {"notes": ["The free electrons' plasma energy is 6.79 eV (7.5 along a, 6.6 along b and 6.2 along c). The plasmon is given for light polarised along a, where the crystal conducts best. That polarisation's ε₁ first rises through zero at 2.24 eV, but with an ε₂ of 19 that is too damped to count as a plasmon. The lowest zero that is sharp, or has little loss, is the plasmon at 10.50 eV.", "Up to 8 eV, the mean ε₂ of the transitions between bands has local peaks of 21 at 2.6 eV and 24 at 4.7 eV. For light polarised along a, the ε₂ of the transitions between bands is already over 1 at 0.3 eV, the lowest energy that is looked at, so no onset is given. A clear window, in which it stays under 1 just above the plasmon, is looked for only where the plasmon lies under 5 eV.", "Between 0.5 and 5 eV, a small sphere of it in water absorbs with its most prominent peak at 3.80 eV, where its cross-section for each volume is 26 μm² per μm³ and ε is 0.59 + 14i for the polarisation that absorbs most. The sphere's plasmon needs ε₁ near −3.5 and a small ε₂.", "From 2.50 eV to 2.60 eV, ε₁ is negative for one polarisation and positive for another, and that is the widest of several such stretches. But to count as hyperbolic it has to be larger in size than ε₂ in both, and no such range is 0.05 eV wide. Within that stretch it comes nearest at 2.54 eV, where ε is 0.40 + 21i along a, 0.19 + 21i along b and −0.38 + 22i along c."]}, "run_times": {"this_property": ["r²SCAN single point with independent-particle optics (16 atoms, 240 k-points, 120-point k-mesh for the optics, 275 bands, k·p interpolation between the k-points): 73 s on 16 vCPUs (AMD EPYC)."]}}